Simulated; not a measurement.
{"formula": "ScPO4", "space_group": "I4_1/amd", "property": "relaxed structure and ground state", "method": {"name": "optB86b-vdW", "program": "VASP 6.6.1", "in_general": "The crystal is relaxed with density functional theory in VASP, a plane-wave PAW code, using optB86b-vdW, a nonlocal van der Waals functional, with spin. DFT starts from a learned potential's guess (PET-MAD or PET-OMat) where that lies near the starting structure, and from the starting structure too where the guess goes far. A few collinear magnetic orders are tried wherever a moment survives, and the relaxation keeps the starting symmetry unless such an order lowers it. All this is at 0 K, for perfectly ordered crystals, without zero-point energy, spin–orbit coupling or a Hubbard U. VASP gives the energies, forces and stresses, and our own optimiser moves the atoms and the cell, with the stress corrected for the finite cutoff."}, "values": {"volume_Å3_per_atom": 10.55, "density_g_per_cm3": 3.67, "formation_energy_eV_per_atom": -3.063, "band_gap_eV": 4.65, "least_direct_gap_eV": 4.89, "magnetic_order": "none"}, "structure": {"origin_choice": 2, "cell": {"a": 6.598, "c": 5.814}, "sites": [["Sc", "4a", 0, 0.75, 0.125], ["P", "4b", 0, 0.25, 0.375], ["O", "16h", 0, 0.0691, 0.2054]], "relaxed_in": "optB86b-vdW", "starting_structure": "a measured one from the Crystallography Open Database", "before_relaxation": {"space_group": "I4_1/amd", "origin_choice": 2, "cell": {"a": 6.589, "c": 5.806}, "sites": [["Sc", "4a", 0, 0.75, 0.125], ["P", "4b", 0, 0.25, 0.375], ["O", "16h", 0, 0.07, 0.2067]]}}, "measured": ["Measured at an unlisted temperature: a = 6.589 Å and c = 5.806 Å (Bernhard et al., American Mineralogist 83, 625, 1998; COD 9001949). The relaxed volume is 0.4% larger. In the measured cell, the relaxed fractional coordinates put every atom within 0.01 Å of its measured place."], "notes_on_the_results": {"notes": ["Relaxed ScPO₄: space group I4_1/amd, 12 atoms in the primitive cell, 10.55 Å³ per atom, 3.67 g/cm³", "Neighbours: Sc has 8 O (4 at 2.16 and 4 at 2.26 Å) [distorted ScO₈ triangular dodecahedron]. P has 4 O at 1.55 Å. O has 1 P at 1.55 Å and 2 Sc at 2.16 and 2.26 Å. The shortest Sc–Sc distance is 3.60 Å.", "Formation energy: −3.063 eV per atom, from hcp Sc (space group P6_3/mmc), black P (space group Cmce; measured enthalpies usually start from red P or else from white P, which lies higher) and O₂ molecules.", "Magnetism: no moments survive from a start with parallel spins.", "Band gap (optB86b-vdW): 4.65 eV, indirect, from Γ to a point near k = (0.44, 0.44, 0). The least direct gap is 4.89 eV, at Γ. Here k is in the reciprocal axes of the conventional cell."]}, "run_times": {"this_calculation": ["VASP, optB86b-vdW single point, 2 runs (12 atoms): 57 s (32 k-points, spin-polarised, light settings) and 57 s (192 k-points) on 16 vCPUs.", "The learned potential PET-OMat, finite-difference Hessian to precondition DFT's relaxation (12 atoms): 8 s on 4 vCPUs (AMD EPYC).", "VASP, optB86b-vdW relaxation (12 atoms, 32 k-points, 3 steps): 66 s on 16 vCPUs (Intel Xeon).", "VASP, optB86b-vdW single point with band energies (12 atoms, 72 k-points, bands at 108 k-points): 1.7 min on 16 vCPUs (AMD EPYC).", "Together these used 75 vCPU-minutes."]}}